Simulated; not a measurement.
{"formula": "Ca2RhGe2", "space_group": "C2/m", "property": "Bader charges", "method": {"name": "r²SCAN, with Bader's analysis of the density", "program": "our DFT code", "known_error": "In our tests on over 100 crystals, our DFT code's and VASP's mean charges of an element differed by 0.01 e in the median, and by about 0.3 e at most, in perchlorates, where our DFT code's match a calculation with all the electrons."}, "notes": ["Sites are numbered by element in the order of the structure's list, and are given only where an element's atoms differ by 0.05 e or more.", "A Bader charge is not an oxidation state: in a salt it's usually smaller, and in an alloy it also counts how the atoms share the space.", "Our own script averages the atoms' charges, and gives any maximum of the density on a bond between two like atoms of a non-metal or metalloid to those atoms.", "Electrons between the atoms, as in an electride, count as an atom's unless the density has a maximum there."], "values": {"mean_charges_e": {"Ca": 1.36, "Rh": -0.96, "Ge": -0.88}, "charges_of_unlike_sites_e": {"Ge1": -0.4, "Ge2": -1.35}, "mean_basin_volumes_Å3": {"Ca": 14.4, "Rh": 23.8, "Ge": 27.4}}, "structure": {"cell": {"a": 10.952, "b": 4.334, "c": 10.397, "beta": 119.43}, "sites": [["Ca", "4i", 0.0035, 0, 0.1756], ["Ca", "4i", 0.1843, 0, 0.6078], ["Rh", "4i", 0.2739, 0, 0.1236], ["Ge", "4i", 0.3485, 0, 0.936], ["Ge", "4i", 0.4939, 0, 0.6218]], "relaxed_in": "r²SCAN", "starting_structure": "a calculated one, made by putting other elements into a structure from the Materials Project or the Crystallography Open Database and relaxing it with the learned potential PET-OMat"}, "ground_state": {"method": "r²SCAN", "program": "our DFT code", "energy_above_hull_meV_per_atom": 9, "magnetic_order": "none"}, "run_times": {"this_property": ["Our DFT code, r²SCAN single point with Bader charges (10 atoms, 480 k-points): 17 s on 16 vCPUs (AMD EPYC)."]}}